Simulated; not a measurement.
{"fragment": "CH2CHCHCH2", "formula": "C4H6", "face": "Ir(211)", "about": "Part of a network of reactions for the thermal atomic layer deposition of Ir on itself. The slab was cut from the crystal at rev-vdW-DF2's lattice (a = 3.859 Å), and is 8.5 Å thick, with its lowest 50% of atoms held. It has (111) terraces three atoms wide, between (100) steps. In rev-vdW-DF2's tests of this slab with Cl, CO and an adatom, a finer k-mesh than the energies' moved an energy of adsorption by up to 0.008 eV (0.4%), a wider cell (where the site was the same) by 0.009 eV (0.5%), and more held layers by 0.02 eV (1.2%), where the percentages are of those energies' mean size.", "method": "Plane-wave PAW DFT. rev-vdW-DF2 made the structures and vibrations, from starts that learned potentials proposed, and r²SCAN+rVV10, optB88-vdW and RPBE are single points on those structures. optB88-vdW is close kin to rev-vdW-DF2, so their agreement shows little, and RPBE has no dispersion, so it binds large fragments too weakly. A star marks what is adsorbed. Each fragment is alone in its cell on a clean face, where a film that grows is crowded and rough. Energies are electronic, with no zero-point energy unless they say so. The slab is Ir72, with its lowest 36 atoms held, in a cell of 1.09 nm² by 25 Å, with a dipole correction. Its k-mesh is 2×2 shifted for structures and 3×3 shifted for energies, which are extrapolated from a Gaussian smearing of 0.2 eV. Each energy had a search for lower electronic states. rev-vdW-DF2's also tested for a magnet, and the other methods have spin only where it found one. Free molecules and solids were relaxed in rev-vdW-DF2 too, in cells and meshes of their own, and each method has one cutoff for them and the slab. Atoms count as bonded within 1.22 times the sum of their covalent radii plus 0.1 Å, and hollows of different stacking aren't told apart. Wavenumbers are with the slab held still, so by the reduced mass the stretch of a bond to one of its atoms is too low, by up to about half where that atom is much the lighter.", "search": "The learned potential PET-MAD relaxed 112 starts, which were made by docking it at random sites. It then tried 64 changes to the lowest. Another learned potential relaxed 144 more starts. DFT relaxed 3 of the proposed structures.", "known_errors": ["Against 9 binding energies of H, O and small molecules on Ru, Rh and Ir, derived from measurements, the mean absolute error was 0.33 eV (29% of the mean size) in rev-vdW-DF2, 0.49 (43%) in r²SCAN+rVV10, 0.33 (29%) in optB88-vdW and 0.29 (25%) in RPBE. In rev-vdW-DF2, all of them were too strong. RPBE's error is mostly that of NH₃ and two alkanes, which it binds too weakly or not at all. In rev-vdW-DF2, 7 differences between them of over 0.2 eV (0.61 on average) were 25% off, and 100% had the right sign. So rev-vdW-DF2 missed our pass mark (0.2 eV and 25%, with differences under 50% off and 85% right in sign). Trends between faces are barely tested. No measured case had a halogen, a precursor or a large ligand, or was on Mo or a compound.", "A random 75 early fragments were searched again, about three times as hard and from another seed. In rev-vdW-DF2 that found a state over 0.1 eV lower (3% of a mean formation energy) in 6 of them, by at most 0.8 eV. The larger ones among them had had about 50 to 65 starts on PET-MAD, where later ones have 112."], "first_starts_that_became_something_else_on_PET-MAD": {"CH2CHCCH2* + H*": 3}, "adsorption_energy_eV": {"reaction": "CH2CHCHCH2(g) → CH2CHCHCH2*", "rev-vdW-DF2": -3.38, "r²SCAN+rVV10": -3.8, "optB88-vdW": -3.26, "RPBE": -2.25, "range": "1.55 eV, 49% of their mean size (0.54 eV without RPBE)", "signs": "agree"}, "formation_energy_eV": {"reaction": "4 CH4(g) → CH2CHCHCH2* + 5 H2(g)", "rev-vdW-DF2": 1.39, "r²SCAN+rVV10": 1.55, "optB88-vdW": 1.45, "RPBE": 2.82, "range": "1.43 eV, 79% of their mean size (0.16 eV without RPBE)", "signs": "agree"}, "desorption": {"about": "Whole, by detailed balance with an ideal gas, assuming that every collision sticks with no barrier, on 15 sites a nm². It may react sooner. The adsorbate's atoms vibrate harmonically on a rigid slab, with imaginary modes and those under 50 cm⁻¹ raised to that, which understates the entropy of what is loosely bound.", "°C": [200, 300, 400], "rev-vdW-DF2_zero_point_change_on_adsorbing_eV": 0.03, "free_energy_of_adsorption_at_10_Pa_eV": {"rev-vdW-DF2": [-2.01, -1.73, -1.45], "r²SCAN+rVV10": [-2.43, -2.14, -1.86], "optB88-vdW": [-1.89, -1.6, -1.32], "RPBE": [-0.88, -0.6, -0.32]}, "log10_rate_constant_per_s": {"rev-vdW-DF2": [-17.3, -11.2, -6.9], "r²SCAN+rVV10": [-21.8, -14.9, -10.0], "optB88-vdW": [-16.0, -10.1, -5.9], "RPBE": [-5.3, -1.3, 1.6], "range": [16.5, 13.6, 11.6], "range_without_RPBE": [5.8, 4.8, 4.1]}}, "in_rev-vdW-DF2": {"bonded": "C to 1 Ir (×4)", "bonds_to_the_slab_Å": {"C1–Ir(s)": [2.15], "C4–Ir(s)": [2.17], "C6–Ir(s)": [2.18], "C8–Ir(s)": [2.15]}, "own_bonds_Å": {"C1–C4": 1.48, "C4–C6": 1.44, "C6–C8": 1.48}, "bader_charge_e": -0.15, "bader_charges_e": {"C1": -0.12, "C4": -0.09, "C6": -0.09, "C8": -0.12}, "work_function_eV": {"clean": 5.53, "with_it": 4.85}, "d_band_centre_of_the_bonded_atoms_when_clean_eV": -1.9, "largest_move_of_a_slab_atom_Å": 0.09, "wavenumbers_cm-1": "72 114 117 288 380 419 455 504 519 646 657 855 878 905 980 985 1016 1054 1130 1200 1268 1381 1386 1420 2944 2950 3008 3016 3025 3036", "poses_and_their_eV_above_it_on_the_structures_mesh": [["C to 1 Ir (×4)", 0.0], ["C to 1 Ir (×4)", 0.06]], "structure_Å": "C1 0.00 0.00 2.00; H2 1.03 0.25 2.28; H3 -0.42 -0.80 2.63; C4 -0.87 1.19 1.87; H5 -0.37 2.16 1.76; C6 -2.29 1.20 2.12; H7 -2.75 0.31 2.56; C8 -3.12 2.42 2.03; H9 -3.99 2.42 2.71; H10 -2.55 3.36 2.10; Ir(s) 0.15 -0.95 0.07; Ir(s) -1.91 0.79 0.01; Ir(s) -4.04 2.46 0.08"}, "run_times": ["a search for a fragment's poses with the learned potential PET-MAD (82 atoms): 468 s on 16 vCPUs (Intel Xeon).", "relaxations with a learned potential, and not DFT (82 atoms): 21 s on one shared H100.", "rev-vdW-DF2 relaxation of a slab, 4 runs (72 to 82 atoms): 37 to 184 s each on 16 vCPUs (AMD EPYC, Intel Xeon).", "rev-vdW-DF2 single point on a slab, with a search for lower electronic states, 3 runs (72 to 82 atoms): 23 to 529 s each on 16 vCPUs (AMD EPYC, Intel Xeon).", "r²SCAN+rVV10 single point on a slab, with a search for lower electronic states, 2 runs (72 to 82 atoms): 120 to 197 s each on 16 vCPUs (AMD EPYC).", "optB88-vdW single point on a slab, with a search for lower electronic states, 2 runs (72 to 82 atoms): 48 to 128 s each on 16 vCPUs (AMD EPYC, Intel Xeon).", "RPBE single point on a slab, with a search for lower electronic states, 2 runs (72 to 82 atoms): 37 to 51 s each on 16 vCPUs (AMD EPYC).", "rev-vdW-DF2 force constants of an adsorbate by finite differences in the DFT code, 2 runs (82 atoms): 592 to 716 s each on 16 vCPUs (AMD EPYC)."]}